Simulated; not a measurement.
{"formula": "LuVO4", "space_group": "I4_1/amd", "property": "relaxed structure and ground state", "method": {"name": "LDA", "program": "dft", "in_general": "The crystal is relaxed with density functional theory in a plane-wave PAW code, using LDA, the local density approximation, with spin. DFT starts from a learned potential's guess (PET-MAD or PET-OMat) where that lies near the starting structure, and from the starting structure too where the guess goes far. A few collinear magnetic orders are tried wherever a moment survives, and the relaxation keeps the starting symmetry unless such an order lowers it. All this is at 0 K, for perfectly ordered crystals, without zero-point energy, spin–orbit coupling, a Hubbard U or long-range dispersion forces.", "caveats": ["Its PAW files were made for PBE, and in tests two programs' LDA formation energies typically differed by 0.01 eV per atom, and by 0.02 in oxides."]}, "structure": {"origin_choice": 2, "cell": {"a": 6.929, "c": 6.114}, "sites": [["Lu", "4a", 0, 0.75, 0.125], ["V", "4b", 0, 0.25, 0.375], ["O", "16h", 0, 0.062, 0.1979]], "relaxed_in": "LDA", "starting_structure": "a measured one from the Crystallography Open Database", "before_relaxation": {"space_group": "I4_1/amd", "origin_choice": 2, "cell": {"a": 7.023, "c": 6.23}, "sites": [["Lu", "4a", 0, 0.75, 0.125], ["V", "4b", 0, 0.25, 0.375], ["O", "16h", 0, 0.0638, 0.2039]]}}, "values": {"volume_Å3_per_atom": 12.23, "density_g_per_cm3": 6.56, "formation_energy_eV_per_atom": -3.295, "band_gap_eV": 2.91, "least_direct_gap_eV": 2.91, "magnetic_order": "none"}, "measured": ["Measured at 298 K: a = 7.023 Å and c = 6.230 Å (Patwe et al., American Mineralogist, 2009; COD 9013518). The relaxed volume is 4.5% smaller. In the measured cell, the relaxed fractional coordinates put every atom within 0.04 Å of its measured place."], "notes_on_the_results": {"notes": ["Relaxed LuVO₄: space group I4_1/amd, 12 atoms in the primitive cell, 12.23 Å³ per atom, 6.56 g/cm³", "Neighbours: Lu has 8 O (4 at 2.21 and 4 at 2.37 Å). V has 4 O at 1.69 Å [VO₄ tetrahedron, angles 101 to 114°]. O has 1 V at 1.69 Å and 2 Lu at 2.21 and 2.37 Å. The shortest Lu–V distance is 3.06 Å, Lu–Lu 3.79 Å and V–V 3.79 Å.", "Formation energy: −3.295 eV per atom, from hcp Lu (space group P6_3/mmc), bcc V (space group Im-3m) and O₂ molecules.", "Magnetism: no moments survive from a start with parallel spins.", "Band gap (LDA): 2.91 eV, direct, at Γ."]}, "run_times": {"this_calculation": ["LDA single point, 2 runs (12 atoms): 7 s (4×4×4 k-mesh, spin-polarised) and 32 s (256 k-points) on 4 vCPUs.", "LDA relaxation (12 atoms, 4×4×4 k-mesh, 6 steps): 23 s on 4 vCPUs (Intel Xeon).", "LDA single point with band energies, 2 runs (12 atoms, 4×4×4 k-mesh): 6 s (bands at 4 k-points) and 10 s (bands at 60 k-points) on 4 vCPUs (AMD EPYC).", "Together these used 5.2 vCPU-minutes."]}}